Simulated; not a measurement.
{"formula": "SiCl3F", "space_group": "Pnma", "property": "electric field gradients and quadrupole couplings", "method": {"name": "r²SCAN+rVV10", "program": "dft", "known_error": "In our tests on 74 crystals, 83 quadrupole couplings of various elements lay typically 10% from the measured ones, and within 25% four times in five, though small ones can be far off."}, "notes": ["The gradients are for atoms at rest. Vzz is the tensor's principal value of largest size. A coupling is the size of eQVzz/h, for the isotope's tabulated quadrupole moment Q (Stone, IAEA, INDC(NDS)-0833, 2021). A site's number counts its element's sites in the structure's order.", "The remaining notes are on the crystal's structure and ground state.", "In a crystal of molecules, the gap in r²SCAN+rVV10 was typically 35 to 45% narrower than by G₀W₀ in our tests."], "caution": "The crystal's structure or ground state is in some doubt; see the notes after the results.", "values": {"sites": {"Si": {"Vzz_1e21_V_per_m2": -0.28, "asymmetry": 0.05}, "Cl1": {"Vzz_1e21_V_per_m2": 20.1, "asymmetry": 0.06, "Vzz_axis": "towards a neighbouring Si", "isotope": "35Cl", "quadrupole_coupling_size_MHz": 39.7, "highest_NQR_line_MHz": 19.9}, "Cl2": {"Vzz_1e21_V_per_m2": 20.3, "asymmetry": 0.01, "Vzz_axis": "towards a neighbouring Si", "isotope": "35Cl", "quadrupole_coupling_size_MHz": 40.0, "highest_NQR_line_MHz": 20.0}, "F": {"Vzz_1e21_V_per_m2": 11.2, "asymmetry": 0.04}}}, "structure": {"cell": {"a": 9.08, "b": 9.224, "c": 6.234}, "sites": [["Si", "4c", 0.0571, 0.25, 0.0998], ["Cl", "4c", 0.1695, 0.25, 0.8218], ["Cl", "8d", 0.1013, 0.0696, 0.2701], ["F", "4c", 0.3873, 0.25, 0.4525]], "relaxed_in": "r²SCAN+rVV10", "starting_structure": "a calculated one, made by putting other elements into a structure from the Materials Project or the Crystallography Open Database and relaxing it with the learned potential PET-OMat"}, "ground_state": {"method": "r²SCAN+rVV10", "program": "dft", "energy_above_hull_meV_per_atom": 17, "magnetic_order": "none"}, "notes_on_the_results": {"notes": ["By Löwdin's projections, Cl1's p orbital along the axis of Vzz holds 1.55 electrons, and the two across it 1.90 each on average; Cl2's p orbital along the axis of Vzz holds 1.55 electrons, and the two across it 1.90 each on average. These counts move charge from anions to cations, so they compare only between sites with like neighbours, and to about 0.03 electron. In our tests such counts followed large changes of a gradient, but not always those of about 10%.", "The remaining notes are on the crystal's structure and ground state.", "The crystal's relaxation moved far from the starting structure."]}, "run_times": {"this_property": ["r²SCAN+rVV10 single point with electric field gradients (20 atoms, 72 k-points): 23 s on 16 vCPUs (Intel Xeon).", "r²SCAN+rVV10 single point (20 atoms, 72 k-points): 22 s on 16 vCPUs (Intel Xeon).", "Together these used 12 vCPU-minutes."]}}